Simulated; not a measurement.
{"formula": "Ag2RhF5", "space_group": "Cmcm", "property": "infrared spectrum", "method": {"name": "r²SCAN, from the harmonic vibrations at Γ and the Born charges", "program": "dft", "known_error": "In our tests of r²SCAN on 200 measured infrared and Raman lines of 41 crystals, half of the frequencies were within 1.6% and nine in ten within 7%, soft ones worst, but no intensity was compared with a measurement."}, "notes": ["By symmetry, the optical modes are 8Ag + 5B1g + 3B2g + 8B3g, seen in Raman spectra alone; 7B1u + 7B2u + 4B3u, seen in infrared spectra alone; and 3Au, seen in neither.", "Only a few kinds of bond are examined in naming a mode's motion, so it may also stretch others.", "The lines are at their harmonic, transverse frequencies. Stability away from Γ wasn't calculated. Intensities are areas, averaged over directions and for a mole of the formula as it's written. A relative one has the largest as 100, and is null where symmetry forbids the line. Brackets give the direction of the field that is absorbed. Only the main shares of the kinetic energy are given.", "The remaining notes are on the crystal's structure and ground state.", "r²SCAN puts Cu's and Ag's filled d levels too high, so such a compound's gap is typically 1 to 2 eV too narrow, and can close."], "caution": "Some of these results are doubtful; see the notes after them.", "structure": {"cell": {"a": 3.992, "b": 12.579, "c": 10.176}, "sites": [["Ag", "8f", 0, 0.1298, 0.1046], ["Rh", "4c", 0, 0.838, 0.25], ["F", "4c", 0, 0.3182, 0.25], ["F", "8f", 0, 0.0522, 0.6137], ["F", "8f", 0, 0.2732, 0.6113]], "relaxed_in": "r²SCAN", "starting_structure": "a calculated one from the Alexandria database"}, "values": {"infrared_active_lines": 18, "strongest_line_cm-1": 489, "its_intensity_km_per_mol": 579, "total_intensity_km_per_mol": 1733, "highest_polar_longitudinal_frequency_cm-1": 565, "lines": [{"frequency_cm-1": 21, "symmetry": "B1g", "relative_intensity": null, "raman_active": true, "kinetic_energy": "Ag 39%, F 31%, Rh 30%"}, {"frequency_cm-1": 21, "symmetry": "B1u (∥ c)", "relative_intensity": 2, "raman_active": false, "kinetic_energy": "F 51%, Ag 46%"}, {"frequency_cm-1": 29, "symmetry": "B3g", "relative_intensity": null, "raman_active": true, "kinetic_energy": "Ag 82%, F 17%"}, {"frequency_cm-1": 38, "symmetry": "Ag", "relative_intensity": null, "raman_active": true, "kinetic_energy": "Ag 53%, Rh 25%, F 22%"}, {"frequency_cm-1": 52, "symmetry": "Au", "relative_intensity": null, "raman_active": false, "kinetic_energy": "Ag 91%"}, {"frequency_cm-1": 59, "symmetry": "B2g", "relative_intensity": null, "raman_active": true, "kinetic_energy": "Ag 93%"}, {"frequency_cm-1": 59, "symmetry": "B1g", "relative_intensity": null, "raman_active": true, "kinetic_energy": "Ag 50%, F 40%"}, {"frequency_cm-1": 62, "symmetry": "B3u (∥ a)", "relative_intensity": 3, "raman_active": false, "kinetic_energy": "F 44%, Ag 36%, Rh 19%"}, {"frequency_cm-1": 72, "symmetry": "B3g", "relative_intensity": null, "raman_active": true, "kinetic_energy": "F 47%, Rh 28%, Ag 26%"}, {"frequency_cm-1": 84, "symmetry": "B1u (∥ c)", "relative_intensity": 7, "raman_active": false, "kinetic_energy": "Ag 63%, F 23%"}, {"frequency_cm-1": 88, "symmetry": "Ag", "relative_intensity": null, "raman_active": true, "kinetic_energy": "Ag 87%"}, {"frequency_cm-1": 92, "symmetry": "B2u (∥ b)", "relative_intensity": 0, "raman_active": false, "kinetic_energy": "Ag 96%"}, {"frequency_cm-1": 116, "symmetry": "B2g", "relative_intensity": null, "raman_active": true, "kinetic_energy": "F 97%"}, {"frequency_cm-1": 118, "symmetry": "Au", "relative_intensity": null, "raman_active": false, "kinetic_energy": "F 95%"}, {"frequency_cm-1": 119, "symmetry": "B3g", "relative_intensity": null, "raman_active": true, "kinetic_energy": "Ag 43%, F 42%"}, {"frequency_cm-1": 146, "symmetry": "B3g", "relative_intensity": null, "raman_active": true, "kinetic_energy": "F 59%, Ag 41%"}, {"frequency_cm-1": 147, "symmetry": "B1u (∥ c)", "relative_intensity": 0, "raman_active": false, "kinetic_energy": "F 84%, Ag 16%"}, {"frequency_cm-1": 148, "symmetry": "B2u (∥ b)", "relative_intensity": 12, "raman_active": false, "kinetic_energy": "Ag 45%, Rh 30%, F 25%"}, {"frequency_cm-1": 159, "symmetry": "Ag", "relative_intensity": null, "raman_active": true, "kinetic_energy": "Ag 59%, F 21%, Rh 20%"}, {"frequency_cm-1": 165, "symmetry": "B1u (∥ c)", "relative_intensity": 1, "raman_active": false, "kinetic_energy": "F 62%, Ag 21%, Rh 17%"}, {"frequency_cm-1": 165, "symmetry": "B3g", "relative_intensity": null, "raman_active": true, "kinetic_energy": "F 72%, Rh 21%"}, {"frequency_cm-1": 167, "symmetry": "B1g", "relative_intensity": null, "raman_active": true, "kinetic_energy": "F 60%, Rh 31%"}, {"frequency_cm-1": 172, "symmetry": "B3u (∥ a)", "relative_intensity": 3, "raman_active": false, "kinetic_energy": "F 66%, Rh 25%"}, {"frequency_cm-1": 201, "symmetry": "B2u (∥ b)", "relative_intensity": 0, "raman_active": false, "kinetic_energy": "F 99%"}, {"frequency_cm-1": 203, "symmetry": "Ag", "relative_intensity": null, "raman_active": true, "kinetic_energy": "F 99%"}, {"frequency_cm-1": 249, "symmetry": "Ag", "relative_intensity": null, "raman_active": true, "kinetic_energy": "F 92%"}, {"frequency_cm-1": 252, "symmetry": "B2u (∥ b)", "relative_intensity": 0, "raman_active": false, "kinetic_energy": "F 89%"}, {"frequency_cm-1": 275, "symmetry": "B3g", "relative_intensity": null, "raman_active": true, "kinetic_energy": "F 92%"}, {"frequency_cm-1": 276, "symmetry": "Ag", "relative_intensity": null, "raman_active": true, "kinetic_energy": "F 90%"}, {"frequency_cm-1": 278, "symmetry": "Au", "relative_intensity": null, "raman_active": false, "kinetic_energy": "F 96%"}, {"frequency_cm-1": 285, "symmetry": "B2g", "relative_intensity": null, "raman_active": true, "kinetic_energy": "F 97%"}, {"frequency_cm-1": 292, "symmetry": "B3u (∥ a)", "relative_intensity": 17, "raman_active": false, "kinetic_energy": "F 86%"}, {"frequency_cm-1": 296, "symmetry": "B1u (∥ c)", "relative_intensity": 12, "raman_active": false, "kinetic_energy": "F 87%"}, {"frequency_cm-1": 300, "symmetry": "B2u (∥ b)", "relative_intensity": 3, "raman_active": false, "kinetic_energy": "F 94%"}, {"frequency_cm-1": 301, "symmetry": "B1g", "relative_intensity": null, "raman_active": true, "kinetic_energy": "F 88%"}, {"frequency_cm-1": 477, "symmetry": "B1u (∥ c)", "relative_intensity": 20, "raman_active": false, "kinetic_energy": "F 87%", "motion": "stretches Rh–F"}, {"frequency_cm-1": 487, "symmetry": "B2u (∥ b)", "relative_intensity": 51, "raman_active": false, "kinetic_energy": "F 78%, Rh 22%", "motion": "stretches Rh–F"}, {"frequency_cm-1": 489, "symmetry": "Ag", "relative_intensity": null, "raman_active": true, "kinetic_energy": "F 81%, Rh 19%", "motion": "stretches Rh–F"}, {"frequency_cm-1": 489, "symmetry": "B1g", "relative_intensity": null, "raman_active": true, "kinetic_energy": "F 81%, Rh 19%", "motion": "stretches Rh–F"}, {"frequency_cm-1": 489, "symmetry": "B3u (∥ a)", "relative_intensity": 100, "raman_active": false, "kinetic_energy": "F 81%, Rh 19%", "motion": "stretches Rh–F"}, {"frequency_cm-1": 492, "symmetry": "B3g", "relative_intensity": null, "raman_active": true, "kinetic_energy": "F 92%", "motion": "stretches Rh–F"}, {"frequency_cm-1": 517, "symmetry": "B1u (∥ c)", "relative_intensity": 37, "raman_active": false, "kinetic_energy": "F 82%, Rh 18%", "motion": "stretches Rh–F"}, {"frequency_cm-1": 532, "symmetry": "B2u (∥ b)", "relative_intensity": 31, "raman_active": false, "kinetic_energy": "F 89%", "motion": "stretches Rh–F"}, {"frequency_cm-1": 562, "symmetry": "Ag", "relative_intensity": null, "raman_active": true, "kinetic_energy": "F 88%", "motion": "stretches Rh–F"}, {"frequency_cm-1": 572, "symmetry": "B3g", "relative_intensity": null, "raman_active": true, "kinetic_energy": "F 80%, Rh 20%", "motion": "stretches Rh–F"}]}, "ground_state": {"method": "r²SCAN", "program": "dft", "energy_above_hull_meV_per_atom": 61, "magnetic_order": "none"}, "notes_on_the_results": {"notes": ["The Born charges, as means over directions and each element's atoms, are 1.36 for Ag, 2.90 for Rh and −1.13 for F. A line's dipole needn't follow from the mean Born charges, since their principal values run from −3.01 to −0.34 for F.", "The polar mode at 21 cm⁻¹ is so soft that a small error in the forces would move it far."]}, "run_times": {"this_property": ["r²SCAN DFPT Γ-point phonons, permittivity and Born charges with their ground state (16 atoms, 96 k-points, further k-points of its own for the field's response): 3.2 min on 16 vCPUs (Intel Xeon)."]}}